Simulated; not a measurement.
{"subject": "Diffusion of one Si adatom on W(110)", "series": ["Adatoms on W(110), in which the adatom changes", "Si adatoms on metals' bcc (110) faces, in which the substrate's metal changes"], "substrate": "The cell has W₆₄ and one adatom, in 10.95 × 10.95 Å at 109°, and is 22.2 Å high. It was cut from the bcc crystal (a = 3.162 Å in r²SCAN+rVV10), with close-packed rows along x, and its lowest 32 atoms are held. The clean slab was relaxed in each semilocal method, also from one random shake, which found nothing lower by over 0.02 eV. No other reconstruction was tried, whatever the real face does.", "method": {"r²SCAN+rVV10": "Plane-wave PAW in the DFT code, with a cutoff of 450 eV (the middle of a smooth one), 3 × 3 k-points centred on Γ, Gaussian smearing of 0.15 eV extrapolated to zero, and a dipole correction. Sites and saddles were run without spin, unless a test of each found a lower magnetic state. Each site and saddle is converged to 0.03 eV/Å on DFT's own forces, and each saddle's DFT curvature along its path is negative or nearly zero, unless a doubt says otherwise. Forces had an SCF tolerance of 1e-6 eV an atom, which is looser than the default. Each energy had the default, and the program's search for lower electronic states.", "PBEsol": "Converged in the same way at its own lattice constant (-0.2%), with a cutoff of 420 eV. Its points began at r²SCAN+rVV10's, and it had no search of its own for other sites or paths.", "RPBE": "Converged in the same way at its own lattice constant (+1.1%), with a cutoff of 420 eV. Its points began at r²SCAN+rVV10's, and it had no search of its own for other sites or paths.", "search": "The learned potential PET-MAD-S v1.6.0, corrected to this case's 9 r²SCAN+rVV10 points, proposed the structures. From 6 unlike places it found 1 site and traced 2 paths between sites, and 1 exchange with one surface atom, of which DFT followed the lowest if it came within about 0.6 eV of the hops. Every energy here is DFT's, but which sites a saddle joins, and the stability of each point in other directions, rest on that corrected potential. An exchange that DFT didn't follow can still end far below the adatom's lowest site.", "left_out": "The energies have no zero-point or thermal part, and no spin–orbit coupling. The cell is neutral, and the surface has no defects but those named."}, "known_errors": ["Against 87 measured barriers on flat faces, mostly of metals, r²SCAN+rVV10's median error is 26% (0.08 eV), more often too high than too low, which misses our mark of 20%. Between cases that share an adatom or a substrate and differ by over 0.1 eV, it has the right order in 169 of 186 pairs, with a mean error of 47% of the mean difference. The measurements have errors too, and those of different laboratories sometimes differ severalfold. On the 67 that all three have, the median errors are 25% in r²SCAN+rVV10, 26% in PBEsol and 19% in RPBE.", "Against 26 measured adsorption energies of metal atoms, nearly all on metals, r²SCAN+rVV10's median error is 26% (0.53 eV; always guessing the measured median gives 15%), and it binds too strongly in 21. That misses our mark of 10%.", "A harder search from other starts, begun on another potential, was made for 24 random cases of this sort. It changed none of 31 barriers by over 0.03 eV, and 2 more had a value in only one of the searches. Rearranged structures are only met by chance, and it met one over 0.1 eV below the usual search's lowest in 1 of those cases. In one its lowest site was 1.6 eV (20%) higher.", "In 15 random cases on flat metals, two more layers with a finer k-mesh and more vacuum changed barriers by a mean of 0.01 eV (2% of their mean size) and at most 0.03 eV, and adsorption energies by a mean of 0.04 eV (1% or less of their mean size) and at most 0.14 eV. In 1 case the larger cell gave no barrier. In one more the two cells' lowest sites were unlike structures, 2.8 eV apart.", "In 11 random cases on flat metals, a wider cell changed barriers by a mean of 0.01 eV (3% of their mean size) and at most 0.07 eV, and adsorption energies by a mean of 0.04 eV (1% of their mean size) and at most 0.11 eV. In one more the two cells' lowest sites were unlike structures, 1.1 eV apart."], "meanings": "An adsorption energy is from the clean slab and the free atom, and is negative where the atom binds. A barrier for hopping is the highest saddle on the lowest route that was found from the adatom's lowest site to a copy of it, less that site's energy. A structure counts as rearranged, and not as a site, if an atom of the slab has left its place, or if the adatom lies over 2 Å below where it would touch the slab from above (by covalent radii).", "energies_eV": {"barrier for hopping, in the easiest direction": {"r²SCAN+rVV10": 0.857, "PBEsol": 0.809, "RPBE": 0.756}, "adsorption energy": {"r²SCAN+rVV10": -6.042, "PBEsol": -6.093, "RPBE": -5.328}}, "agreement_between_methods": ["The barrier for hopping spans 0.101 eV among these 3 methods, or 13% of their mean size.", "The adsorption energy spans 0.765 eV among these 3 methods, or 13% of their mean size.", "They agree on the sign of each energy that more than one of them gives."], "rates_per_second": {"about": "At 25, 100, 250 and 400 °C, for crossing one copy of that saddle from the site that its barrier counts from, by transition-state theory with no tunnelling or recrossing. Every method takes r²SCAN+rVV10's prefactors, which treat the adatom alone, on a held slab, as a quantum harmonic oscillator. The prefactors haven't been checked against measurements, and an error of 0.1 eV in a barrier changes a rate 49-fold at 25 °C and 5.6-fold at 400 °C.", "hopping, in the easiest direction": {"prefactor": "5.6e12, 5.5e12, 5.4e12, 5.4e12 (from vibrations of 4.7, 8.6 and 10.4 THz at the site, and 7.5 and 10.4 THz across the saddle)", "r²SCAN+rVV10": "1.8e-2, 1.5e1, 3.0e4, 2.1e6", "PBEsol": "1.2e-1, 6.5e1, 8.7e4, 4.7e6", "RPBE": "9.3e-1, 3.4e2, 2.8e5, 1.2e7", "fastest_over_slowest": "51, 23, 9.4, 5.7"}}, "routes_in_r²SCAN+rVV10": {"barrier for hopping, in the easiest direction": "Routes of this height span the whole plane. On the corrected potential one of them has 1 move, of 2.7 Å, and advances by (2.7, 0.0) Å."}, "sites_and_saddles_in_r²SCAN+rVV10": {"lowest site": {"place": "a long bridge (the lattice's own site)", "nearest_neighbours_A": "2 W at 2.43, 2 W at 2.78", "height_over_the_clean_slab's_outermost_atom_A": 1.77, "most_displaced_atom_of_the_slab": "W, by 0.09 Å", "adatom's_Bader_charge_e": -0.33, "adatom's_Hirshfeld_moment_muB": 0.0, "change_in_the_work_function_eV": -0.01, "atoms_around_the_adatom_A": "Si 0.00 0.00 0.00; W 0.96 1.36 -1.77; W -0.96 -1.36 -1.77; W 1.80 -1.27 -1.70; W -1.80 1.27 -1.70; W 0.00 0.00 -3.94"}, "saddle of the hop": {"energy_over_the_lowest_site_eV": 0.857, "place": "a short bridge", "nearest_neighbours_A": "2 W at 2.43", "height_over_the_clean_slab's_outermost_atom_A": 1.95, "most_displaced_atom_of_the_slab": "W, by 0.10 Å", "adatom's_Bader_charge_e": -0.18, "adatom's_Hirshfeld_moment_muB": 0.0, "change_in_the_work_function_eV": 0.01, "adatom's_rough_share_of_the_motion_along_the_path": 0.97, "atoms_around_the_adatom_A": "Si 0.00 0.00 0.00; W -0.46 1.39 -1.94; W 0.46 -1.39 -1.94; W 2.27 1.27 -1.92; W -2.27 -1.27 -1.92; W -3.19 1.30 -1.94; W 3.19 -1.30 -1.94"}}, "clean_surface": {"work_function_eV": {"r²SCAN+rVV10": 4.98, "PBEsol": 4.91, "RPBE": 4.67}, "top_layer's_d_band_centre_from_the_Fermi_level_eV": {"r²SCAN+rVV10": {"W": 0.0}}}, "free_atom": {"moment_muB": {"r²SCAN+rVV10": 2.0, "PBEsol": 2.0, "RPBE": 2.0}}, "run_times": ["r²SCAN+rVV10 relaxation of a bulk metal in the DFT code (1 atoms): 9 s on 8 vCPUs (AMD EPYC).", "r²SCAN+rVV10 relaxation of a clean slab (64 atoms): 432 s on 16 vCPUs (AMD EPYC).", "search for sites and paths on the learned potential PET-MAD-S v1.6.0 (65 atoms): 80 s on 8 vCPUs (Intel Xeon).", "r²SCAN+rVV10 single points that steer the search in the DFT code, 2 runs (65 atoms): 30 to 83 s each on 16 vCPUs (AMD EPYC).", "search for sites and paths on the learned potential PET-MAD-S v1.6.0, corrected to the DFT points so far, 5 runs (65 atoms): 46 to 235 s each on 8 vCPUs (AMD EPYC).", "r²SCAN+rVV10 points that settle a minimum, and its search for lower states, in the DFT code (65 atoms): 334 s on 16 vCPUs (AMD EPYC).", "r²SCAN+rVV10 points that settle a saddle, and its search for lower states, in the DFT code (65 atoms): 361 s on 16 vCPUs (AMD EPYC).", "r²SCAN+rVV10 single point of a clean slab, with the search for lower states, in the DFT code (64 atoms): 322 s on 16 vCPUs (AMD EPYC).", "r²SCAN+rVV10 states of a free atom in the DFT code (1 atoms): 172 s on 8 vCPUs (AMD EPYC).", "r²SCAN+rVV10 single points for the adatom's vibrations in the DFT code, 2 runs (65 atoms): 141 to 143 s each on 16 vCPUs (AMD EPYC).", "PBEsol relaxation of a bulk metal in the DFT code (1 atoms): 8 s on 8 vCPUs (AMD EPYC).", "PBEsol relaxation of a clean slab, 2 runs (64 atoms): 22 to 196 s each on 16 vCPUs (AMD EPYC).", "PBEsol single point of a clean slab, with the search for lower states, in the DFT code (64 atoms): 198 s on 16 vCPUs (AMD EPYC).", "PBEsol states of a free atom in the DFT code (1 atoms): 39 s on 8 vCPUs (AMD EPYC).", "PBEsol points that settle a minimum, and its search for lower states, in the DFT code (65 atoms): 160 s on 16 vCPUs (AMD EPYC).", "PBEsol points that settle a saddle, and its search for lower states, in the DFT code (65 atoms): 203 s on 16 vCPUs (AMD EPYC).", "RPBE relaxation of a bulk metal in the DFT code (1 atoms): 7 s on 8 vCPUs (AMD EPYC).", "RPBE relaxation of a clean slab, 2 runs (64 atoms): 18 to 209 s each on 16 vCPUs (AMD EPYC).", "RPBE single point of a clean slab, with the search for lower states, in the DFT code (64 atoms): 231 s on 16 vCPUs (AMD EPYC).", "RPBE states of a free atom in the DFT code (1 atoms): 31 s on 8 vCPUs (AMD EPYC).", "RPBE points that settle a minimum, and its search for lower states, in the DFT code (65 atoms): 198 s on 16 vCPUs (AMD EPYC).", "RPBE points that settle a saddle, and its search for lower states, in the DFT code (65 atoms): 190 s on 16 vCPUs (AMD EPYC)."]}